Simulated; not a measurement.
{"formula": "Cr2S3", "space_group": "P-31c", "property": "magnetic ground state among collinear orders", "method": {"name": "r²SCAN", "program": "dft", "known_error": "On insulators without a U in our tests, it told rightly whether a magnet has a net moment or is an antiferromagnet in 124 of 135, missed measured ordered moments by 0.4 μB on average, and gave an order to 9 of 22 that really have none. Its competing phases and elements may have used one too. Put on one zero, their energies agreed within 0.13 meV per atom in nine of ten, but about one magnetic run in fifty ended in another state."}, "notes": ["The moments are spins alone, and a site's is that within a sphere whose radius is about 0.4 of its atom's shortest bond.", "A label such as Cr1 counts that element's sites, in the structure's order."], "caution": "Some of these results are doubtful; see the notes after them.", "structure": {"cell": {"a": 5.953, "c": 11.265}, "sites": [["Cr", "2b", 0, 0, 0], ["Cr", "2c", "1/3", "2/3", 0.25], ["Cr", "4f", "1/3", "2/3", 0.5127], ["S", "12i", 0.0158, 0.343, 0.1193]], "relaxed_in": "r²SCAN", "starting_structure": "a calculated one from the Materials Project"}, "values": {"magnetic_order": "ferrimagnetic", "kind_of_order_is_decided_in_this_method": false, "net_moment_μB_per_formula_unit": 1.5, "magnetisation_T": 0.2, "site_moments_μB": {"Cr1": [2.66, -2.62], "Cr2": 2.7, "Cr3": [2.69, -2.62], "S": [0.0, -0.04]}, "list_of_orders": [{"order": "spins opposed in none of the Cr2–Cr3 pairs at 3.01 Å, all of the Cr1–Cr3 pairs at 3.48 Å, none of the Cr2–Cr3 pairs at 4.36 Å, all of the Cr1–Cr2 pairs at 4.47 Å and none of the Cr2–Cr2 pairs at 6.62 Å", "energy_meV_per_magnetic_atom": -6.9}, {"order": "the ground state's order (spins opposed in half of the Cr2–Cr3 pairs at 3.01 Å, all of the Cr1–Cr3 pairs at 3.48 Å, half of the Cr2–Cr3 pairs at 4.36 Å, half of the Cr1–Cr2 pairs at 4.47 Å and none of the Cr2–Cr2 pairs at 6.62 Å)", "energy_meV_per_magnetic_atom": -5.7}, {"order": "spins opposed in half of the Cr2–Cr3 pairs at 3.01 Å, all of the Cr1–Cr3 pairs at 3.48 Å, half of the Cr2–Cr3 pairs at 4.36 Å, half of the Cr1–Cr2 pairs at 4.47 Å and all of the Cr2–Cr2 pairs at 6.62 Å", "energy_meV_per_magnetic_atom": -4.3}, {"order": "parallel spins", "energy_meV_per_magnetic_atom": 0}, {"order": "spins opposed in all of the Cr2–Cr3 pairs at 3.01 Å, half of the Cr1–Cr3 pairs at 3.48 Å, none of the Cr2–Cr3 pairs at 4.36 Å, half of the Cr1–Cr2 pairs at 4.47 Å and all of the Cr2–Cr2 pairs at 6.62 Å", "energy_meV_per_magnetic_atom": 0.0}]}, "ground_state": {"method": "r²SCAN", "program": "dft", "energy_above_hull_meV_per_atom": 0}, "notes_on_the_results": {"notes": ["By their coarse meshes of k-points, the list's energies can be several meV off.", "The magnetic order is undecided, since the lowest states are too close to rank with confidence. One of them has a net moment of 3.0 μB per formula unit, and the values are for another. Spins are opposed in half of the Cr2–Cr3 pairs at 2.96 Å and in all of the Cr1–Cr3 pairs at 3.44 Å.", "This is the lowest state found from 50 collinear starts. The list's distances and energies, per Cr, are from rougher runs with fewer k-points, on the structure relaxed from parallel spins. With the two compared states relaxed and with the full k-points, this state lies 19.6 meV per Cr below parallel spins. The order that is lowest in the list was relaxed too, and ended clearly higher. The list leaves out further states, from −3.9 up.", "In its magnetic order, a distortion shifts atoms by up to 0.04 Å, which is averaged out in the structure that is given.", "Without a U, the gap in r²SCAN of a compound with moments on an open d shell can be several times too narrow."]}}